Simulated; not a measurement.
{"step": "Ru(cymene)(tmm)* → Ru(cyclo[C(CH(CH3)2)CHCHC(CH2)CHCH])(tmm)* + H*", "covered_by": "NH*, 6 in the cell, or 3.8 a nm²", "abbreviations": {"tmm": "trimethylenemethane, C4H6", "cymene": "p-cymene, C10H14"}, "face": "Ru(0001)", "about": "Part of a network of reactions for the thermal atomic layer deposition of Ru on itself. The slab was cut from the crystal at rev-vdW-DF2's lattice (a = 2.711, c = 4.276 Å), and is 6.4 Å thick, with its lowest 50% of atoms held. In rev-vdW-DF2's tests of this slab with Cl, CO and an adatom, a finer k-mesh than the energies' moved an energy of adsorption by up to 0.01 eV (0.5%), a wider cell (where the site was the same) by 0.01 eV (0.6%), and more held layers by 0.07 eV (3.3%), where the percentages are of those energies' mean size.", "method": "Plane-wave PAW DFT in our DFT code. rev-vdW-DF2 made the structures and vibrations, from starts that learned potentials proposed, and r²SCAN+rVV10, optB88-vdW and RPBE are single points on those structures. optB88-vdW is close kin to rev-vdW-DF2, so their agreement shows little. RPBE has no dispersion, so it binds large fragments too weakly, to the slab and to each other. A star marks what is adsorbed. Energies are electronic, with no zero-point energy unless they say so. PET-MAD ran with D3 dispersion. The slab is Ru100, with its lowest 50 atoms held, in a cell of 1.59 nm² by 25 Å, with a dipole correction. Its k-mesh is 2×2 shifted for structures and 3×3 shifted for energies, which are extrapolated from a Gaussian smearing of 0.2 eV. Each energy had a search for lower electronic states. rev-vdW-DF2's also tested for a magnet, and the other methods have spin only where it found one. In a bond or a structure the slab's atoms are marked (s) and the layer's (l), and z is from the slab's highest atom under the layer alone. Atoms count as bonded within 1.22 times the sum of their covalent radii plus 0.1 Å, and hollows of different stacking aren't told apart. Wavenumbers are with the slab held still, so by the reduced mass the stretch of a bond to one of its atoms is too low, by up to about half where that atom is much the lighter. The layer is held still too, so the stretch of a heavy atom's bond to one of its light atoms can be several times too low. The layer's copies are spectators, and whatever the equation names is added to them. Every structure has that same count, which stay whole on the slab but are arranged anew, and its energy is taken against the layer alone, as its own search arranged it, which needn't be the lowest way. What is added can squeeze the spectators into the rest of a small cell, which can cost more than on a wide face at this coverage. Only a metal atom that is added, bare or in a complex, may bond to spectators, and not if one of its ligands is their like. Any other bond to one counts as another species, and so as another step. Whether such a layer would form, or last at a process's temperature, isn't tested here. Each reactant and product is at its lowest found, in a cell of its own with the whole layer. But Ru(cymene)(tmm)* was sought by landing the free molecule, so a lower form may lie behind a barrier. A path may pass through such a form, and the values still count from the given one.", "the_layer_alone_in_rev-vdW-DF2": {"copies_by_their_bonds": {"N to 3 Ru": 6}}, "search": "The learned potential PET-MAD began 18 scans and 40 guesses with the bonds half made, tried tops in 64 further arrangements of the spectators, and refined the lowest. DFT tried 3 of its lowest paths, and a lower one may exist. Moves between sites, of the spectators too, are taken to be faster than the step.", "known_errors": ["Against 15 barriers of small molecules on Ru, Rh, Ir and NiAl, derived from measurements (three are those of functionals that match molecular beams, one of them RPBE), the mean absolute error was 0.41 eV (46% of the mean size) in rev-vdW-DF2, 0.50 (55%) in r²SCAN+rVV10, 0.35 (39%) in optB88-vdW and 0.16 (18%) in RPBE. On average rev-vdW-DF2 put the 7 from the gas 0.56 eV (77%) too low, the 5 splittings on the surface 0.29 eV (31%) too low and the 3 recombinations 0.28 eV (22%) too high. In rev-vdW-DF2, 29 differences between them of over 0.2 eV (0.87 on average) were 58% off, and 86% had the right sign. So rev-vdW-DF2 missed our pass mark (0.2 eV and 25%, with differences under 50% off and 85% right in sign). RPBE met it. Trends between faces are barely tested. No measured case had a halogen, a precursor or a large ligand, or was on Mo or a silicide.", "In all 26 whole reactions that were checked against tabulated enthalpies (of metal halides, carbonyls and RuO₄), all four methods put the way from the gaseous precursor to the film too far uphill, by a mean 1.6 to 1.9 eV a molecule (47% to 57% of the mean size). Their spread doesn't show this error, and how it's shared among the steps is unknown.", "That check is of clean faces. Among spectators only two values were checked, water's binding among O on Ru and CO's barrier to burning among O on Rh (with 0.44 of a layer, against the measured 0.5), and the mean absolute error was 0.18 eV (20% of the mean size) in rev-vdW-DF2, 0.33 (37%) in r²SCAN+rVV10, 0.18 (21%) in optB88-vdW and 0.27 (30%) in RPBE. These are too few for a pass.", "A lower arrangement may exist. A fragment that is no step's reactant has seldom had such a start.", "Of 161 random states and tops on covered faces, a search twice as long from another seed found one lower by over 0.1 eV for 29 (18%), by 1.12 eV at most, and only a higher one for 25. It found one for 1 of the 2 that had none.", "In 14 random cases with no spin in the narrower cells, VASP's r²SCAN+rVV10 gave the saddles' heights over their two ends within 0.008 eV of this program's on average (1.0% of their mean size), and 0.04 eV at worst."], "outcome": "The top is a saddle that was converged on DFT's forces, with a negative curvature along its mode. DFT relaxations from its two sides gave the structures before and after it. Those could stop at 0.05 eV/Å, so either may be a shelf and no true minimum.", "top_above_the_reactants_eV": {"covered": {"rev-vdW-DF2": 0.26, "r²SCAN+rVV10": 0.27, "optB88-vdW": 0.33, "RPBE": 0.24, "range": "0.09 eV, 33% of their mean size (0.07 eV without RPBE)"}, "clean": {"rev-vdW-DF2": 0.33, "r²SCAN+rVV10": 0.34, "optB88-vdW": 0.41, "RPBE": 0.38}}, "top_above_the_free_molecule_eV": {"covered": {"rev-vdW-DF2": -0.71, "r²SCAN+rVV10": -1.14, "optB88-vdW": -0.62, "RPBE": 2.23, "range": "3.37 eV, 287% of their mean size (0.52 eV without RPBE)", "signs": "differ, but only by RPBE's"}, "clean": {"rev-vdW-DF2": -1.46, "r²SCAN+rVV10": -1.94, "optB88-vdW": -1.32, "RPBE": 1.42}}, "rise_of_the_top_from_the_clean_face_eV": {"rev-vdW-DF2": 0.75, "r²SCAN+rVV10": 0.8, "optB88-vdW": 0.71, "RPBE": 0.81, "range": "0.10 eV, 13% of their mean size (0.09 eV without RPBE)", "signs": "agree"}, "rates": {"about": "By transition-state theory, at kT/h over the highest in free energy of the top and the two sides, with no tunnelling, diffusion or count of equivalent paths. Where two fragments meet, a constant is per site, and is to be multiplied by both coverages. The adsorbate's atoms vibrate harmonically on a rigid slab, with imaginary modes and those under 50 cm⁻¹ raised to that, which understates the entropy of what is loosely bound. They leave out the layer's own vibrations and the entropy of its arrangements. The products apart have no energy here, so no rise to them is counted.", "°C": [200, 300, 400], "forward": {"rev-vdW-DF2_zero_point_change_to_the_top_eV": -0.12, "rev-vdW-DF2_prefactor_over_the_top_at_300_°C_per_s": "9.3e+12", "log10_rate_constant_per_s": {"rev-vdW-DF2": [11.5, 11.8, 12.0], "r²SCAN+rVV10": [11.4, 11.7, 11.9], "optB88-vdW": [10.7, 11.2, 11.5], "RPBE": [11.6, 11.9, 12.1], "range": [0.9, 0.7, 0.6], "range_without_RPBE": [0.8, 0.6, 0.5]}}, "from_the_gas": {"about": "Of an ideal gas that is trapped at every collision, and then either leaves or takes this step, on 15 sites a nm². It assumes a free way to where the path begins, which may be a ready hole in the layer, so the real chance may be orders of magnitude lower.", "collisions_per_site_and_s_at_10_Pa": [4700.0, 4300.0, 4000.0], "log10_chance_per_collision_if_the_way_in_is_free": {"rev-vdW-DF2": [0.0, 0.0, -0.1], "r²SCAN+rVV10": [0.0, 0.0, 0.0], "optB88-vdW": [0.0, 0.0, -0.3], "RPBE": [-28.0, -24.0, -21.2], "range": [28.0, 24.0, 21.2], "range_without_RPBE": [0.0, 0.0, 0.3]}}}, "in_rev-vdW-DF2": {"apart": {"Ru(cymene)(tmm)*": "C to 1 Ru (×4)"}, "along_the_path": {"before": {"eV_against_the_top_on_the_structures_mesh": -0.23, "parting_C12–H14_Å": 1.13, "bonded": "H to 1 Ru; C to 1 Ru (×3)"}, "top": {"eV_against_the_top_on_the_structures_mesh": 0.0, "parting_C12–H14_Å": 1.42, "bonded": "C to 1 Ru (×3); H to 1 Ru"}, "after": {"eV_against_the_top_on_the_structures_mesh": -0.62, "parting_C12–H14_Å": 2.33, "bonded": "C to 1 Ru (×3); H to 3 Ru"}}, "at_the_top": {"bonds_to_the_slab_Å": {"C12–Ru(s)": [2.32], "H14–Ru(s)": [1.71], "C17–Ru(s)": [2.29], "C34–Ru(s)": [2.26]}, "own_bonds_Å": {"Ru1–C2": 2.19, "Ru1–C5": 2.03, "C2–C5": 1.44, "Ru1–C6": 2.17, "C5–C6": 1.44, "Ru1–C9": 2.18, "C5–C9": 1.44, "Ru1–C16": 2.29, "C12–C16": 1.48, "Ru1–C17": 2.31, "C16–C17": 1.46, "Ru1–C19": 2.21, "C17–C19": 1.46, "Ru1–C21": 2.31, "C19–C21": 1.45, "C21–C22": 1.53, "C22–C24": 1.53, "C22–C28": 1.53, "Ru1–C32": 2.24, "C21–C32": 1.45, "Ru1–C34": 2.31, "C16–C34": 1.46, "C32–C34": 1.45}, "bader_charge_e": -0.26, "bader_charges_e": {"Ru1": 0.67, "C2": -0.14, "C5": -0.07, "C6": -0.14, "C9": -0.14, "C12": -0.1, "C16": -0.08, "C17": -0.18, "C19": -0.12, "C21": -0.13, "C22": 0.07, "C24": 0.03, "C28": 0.01, "C32": -0.12, "C34": -0.18}, "work_function_eV": {"the_layer_alone": 4.18, "with_it": 3.69}, "wavenumbers_cm-1": "840i 29 41 44 58 74 80 103 107 139 154 167 199 213 246 271 274 288 330 344 358 365 374 380 388 409 420 427 450 454 482 537 584 593 656 725 728 747 750 754 760 786 830 840 850 867 870 876 885 898 933 942 945 969 1005 1009 1011 1018 1079 1099 1103 1109 1122 1162 1182 1217 1245 1256 1289 1307 1331 1333 1340 1359 1367 1389 1394 1415 1423 1430 1441 1443 1446 1451 1456 1752 2563 2903 2945 2960 2973 3000 3008 3023 3024 3025 3027 3035 3053 3056 3075 3109 3111 3119 3137", "to_the_nearest_spectators_Å": ["H13–H(l) 2.27", "H15–H(l) 2.45", "H20–N(l) 2.72"], "structure_Å": "Ru1 0.00 0.00 4.02; C2 -0.89 0.92 5.79; H3 -0.81 2.01 5.81; H4 -1.85 0.52 6.10; C5 0.29 0.14 6.02; C6 0.12 -1.27 5.78; H7 -0.82 -1.74 6.07; H8 0.99 -1.93 5.80; C9 1.49 0.69 5.45; H10 1.63 1.78 5.47; H11 2.41 0.10 5.46; C12 2.47 1.22 2.22; H13 3.21 0.57 2.71; H14 3.39 1.79 1.31; H15 2.38 2.17 2.77; C16 1.16 0.55 2.13; C17 1.04 -0.91 2.17; H18 1.92 -1.50 2.42; C19 -0.27 -1.50 2.41; H20 -0.30 -2.57 2.61; C21 -1.51 -0.74 2.44; C22 -2.85 -1.36 2.84; H23 -3.46 -1.44 1.89; C24 -3.68 -0.50 3.78; H25 -4.65 -1.00 3.95; H26 -3.90 0.49 3.36; H27 -3.18 -0.38 4.75; C28 -2.72 -2.79 3.35; H29 -2.09 -2.84 4.25; H30 -2.29 -3.46 2.58; H31 -3.71 -3.19 3.59; C32 -1.34 0.69 2.36; H33 -2.21 1.34 2.52; C34 -0.07 1.35 2.14; H35 0.01 2.41 2.37; Ru(s) 2.56 1.29 -0.09; Ru(s) 1.22 -1.09 -0.11; Ru(s) -0.16 1.36 -0.12; H(l) 5.27 -0.24 2.18; H(l) 2.59 4.53 2.15; N(l) -0.20 -4.89 1.20"}}, "notes": ["In RPBE the reactant lies above the free molecule at this structure, so barriers and rates from that state mean little there."], "doubts": ["The barrier to getting through the layer from the gas has no estimate here, and may be what limits this step."], "run_times": ["a search for a fragment's layers with the learned potential PET-MAD (162 atoms): 2,599 s on 16 vCPUs (AMD EPYC).", "anneals by molecular dynamics, and relaxations with a learned potential, and not DFT (112 atoms): 93 s on one shared H100.", "relaxations with a learned potential, and not DFT (112 atoms): 1 s on one shared H100.", "rev-vdW-DF2 relaxation of a slab in our DFT code, 4 runs (112 atoms): 84 to 139 s each on 16 vCPUs (AMD EPYC).", "rev-vdW-DF2 single point on a slab in our DFT code, with a search for lower electronic states, 4 runs (112 to 147 atoms): 97 to 1,168 s each on 16 vCPUs (AMD EPYC).", "a search for a fragment's poses with the learned potential PET-MAD (135 atoms): 1,266 s on 16 vCPUs (AMD EPYC).", "a search for a step's saddles with the learned potential PET-MAD, 2 runs (135 to 147 atoms): 866 to 2,147 s each on 16 vCPUs (AMD EPYC).", "a search for a fragment's poses among spectators with the learned potential PET-MAD (147 atoms): 406 s on 16 vCPUs (AMD EPYC).", "rev-vdW-DF2 search for a saddle and its ends in our DFT code, with the learned potential PET-MAD choosing the steps (147 atoms): 2,549 s on 16 vCPUs (AMD EPYC).", "r²SCAN+rVV10 single point on a slab in our DFT code, with a search for lower electronic states, 2 runs (112 to 147 atoms): 444 to 780 s each on 16 vCPUs (AMD EPYC, Intel Xeon).", "optB88-vdW single point on a slab in our DFT code, with a search for lower electronic states, 2 runs (112 to 147 atoms): 148 to 172 s each on 16 vCPUs (AMD EPYC).", "RPBE single point on a slab in our DFT code, with a search for lower electronic states, 2 runs (112 to 147 atoms): 105 to 122 s each on 16 vCPUs (AMD EPYC).", "rev-vdW-DF2 force constants of an adsorbate by finite differences in our DFT code, 6 runs (147 atoms): 1,244 to 7,480 s each on 16 vCPUs (AMD EPYC, Intel Xeon)."]}